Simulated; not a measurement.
{"material": "amorphous HfO₂ on SiGe₃", "family": "amorphous insulators on silicon, germanium and other cubic channels", "design": {"channel": "SiGe3", "host": "Hf", "guest": null, "share": 0.4, "nitrogen": 0}, "what": "one periodic stack of amorphous HfO₂ and SiGe₃(001), with two interfaces", "formula": "Hf39Ge64O94Si24", "method": "A stack is periodic, with two abrupt interfaces on SiGe₃(001), and has no native oxide, interlayer, hydrogen or fixed charge. The insulator has just enough extra anions to take the electrons of the faces' cut bonds. The channel is an unstrained, ordered cell of eight atoms, and not a random alloy. The insulator was melted and quenched between the faces by the learned potential PET-MAD, with every mass set to 25 u, under restraints that keep the channel whole, its back bonds free of anions, the anions apart and the film unpolarised. Then r²SCAN relaxed it for up to about eight steps at one k-point, with the channel's inner planes held, and lined up the two sides by the potentials at their atoms. The insulator's edges are medians over 6 cells of the glass alone, which PET-MAD quenched and r²SCAN relaxed. They are from PBE0 with 1/ε∞ of exact exchange, in one snapshot of PET-MAD's zero-point and 300 K vibrations. The channel's edges are HSE06's at r²SCAN's lattice, with the valence edge raised as spin–orbit coupling raises r²SCAN's. The code is our DFT code, but for the channel's lattice and spin–orbit shift and the glass's ε∞, which are VASP's.", "check_against_measurements": {"summary": "This method failed its check, against internal photoemission from one group on 12 channels and photoemission from seven groups on silicon. Between channels, a change in the insulator's conduction edge over the channel's valence edge was 0.68 eV off (root mean square), where 0.5 was allowed and predicting no change gives 0.70. A change of insulator was 0.69 eV off for electrons, against 0.64, and 0.87 for holes, against 0.92. Without silica, both were about twice as far off as predicting no change. Against internal photoemission, the conduction edges of insulators other than silica lay 0.5 eV too low on silicon, on average, and 0.5 eV too high on germanium. Barriers for holes were 0.7 eV too high on average, and Al₂O₃'s and HfO₂'s on silicon 0.9 to 2.3 eV too high. Nine of the alloy channels weren't compared, SiGe among them. The channel's gap, which the barrier for electrons subtracts, is unchecked, as are the density, the permittivity and the bonds.", "properties": {}}, "caveats": ["The potential feels no long-range field, and it sets where the ions near the interface end up, and so the interface's dipole. Melting eight pairs again in r²SCAN moved their mean barriers by up to 0.7 eV, and the standard errors leave that out.", "A stack has a gap if r²SCAN gives it over 0.3 eV at its one k-point. The others are averaged in, and the mean is unsound if they are the majority.", "By our own rule, a cell is partly crystallised if its cations' strongest Bragg peak is over half a perfect crystal's. Glassy ones have 0.15 to 0.4 of it, and some lie between.", "The hybrid's gaps of these glasses can miss those of real films by about 2 eV either way. Silica's is 9.9 eV against a measured 8.9 (Afanas'ev and Stesmans, 2000)."], "this_stack": {"electron_barrier_ev": 2.537, "hole_barrier_ev": 2.877, "r2scan_gap_at_one_k_point_ev": 0.956}, "mean_of_all_stacks": {"electron_barrier_ev": 2.486, "hole_barrier_ev": 2.929, "percent_with_a_gap": 100.0}, "partly_crystallised": false, "strongest_bragg_peak_of_the_cations": 0.344, "mean_atom_of_the_channel_faces": {"bonds_to_insulator_anions": 2.0, "bonds_to_insulator_cations": 0.0, "bonds_along_the_face": 0.0, "share_with_under_four_bonds": 0.0}, "largest_force_left_ev_angstrom": 0.107, "quench_ps": 13.8, "structure_from_learned_potential": {"lattice_angstrom": [[11.229, 0.0, 0.0], [0.0, 11.229, 0.0], [0.0, 0.0, 30.825]], "sites_fractional": [["Ge", 0.006, 0.018, 0.4516], ["Ge", 0.2194, 0.2202, 0.458], ["Ge", 0.9888, 0.4813, 0.4604], ["Ge", 0.2702, 0.7768, 0.4556], ["Ge", 0.4872, 0.9758, 0.4532], ["Ge", 0.7811, 0.2708, 0.4532], ["Ge", 0.5301, 0.4981, 0.4597], ["Ge", 0.7102, 0.7379, 0.4632], ["Ge", 0.3706, 0.1215, 0.4116], ["Ge", 0.3746, 0.6134, 0.4158], ["Ge", 0.8764, 0.1285, 0.4043], ["Ge", 0.8711, 0.6296, 0.4176], ["Si", 0.1261, 0.3744, 0.4121], ["Si", 0.1281, 0.8808, 0.4095], ["Si", 0.637, 0.3775, 0.4088], ["Si", 0.623, 0.8691, 0.4074], ["Si", 0.2496, 0.0005, 0.3644], ["Si", 0.2492, 0.4973, 0.3674], ["Si", 0.7476, 0.9973, 0.3647], ["Si", 0.7545, 0.5052, 0.366], ["Ge", 0.0052, 0.2559, 0.3633], ["Ge", 0.9993, 0.7507, 0.3678], ["Ge", 0.5018, 0.2514, 0.3671], ["Ge", 0.4955, 0.7427, 0.3656], ["Ge", 0.1264, 0.1236, 0.3188], ["Ge", 0.3736, 0.3764, 0.3188], ["Ge", 0.1264, 0.6236, 0.3188], ["Ge", 0.3736, 0.8764, 0.3188], ["Ge", 0.6264, 0.1236, 0.3188], ["Ge", 0.8736, 0.3764, 0.3188], ["Ge", 0.6264, 0.6236, 0.3188], ["Ge", 0.8736, 0.8764, 0.3188], ["Ge", 0.0014, 0.9986, 0.2722], ["Ge", 0.2486, 0.2514, 0.2722], ["Ge", 0.0014, 0.4986, 0.2722], ["Ge", 0.2486, 0.7514, 0.2722], ["Ge", 0.5014, 0.9986, 0.2722], ["Ge", 0.7486, 0.2514, 0.2722], ["Ge", 0.5014, 0.4986, 0.2722], ["Ge", 0.7486, 0.7514, 0.2722], ["Ge", 0.3736, 0.1236, 0.2267], ["Ge", 0.3736, 0.6236, 0.2267], ["Ge", 0.8736, 0.1236, 0.2267], ["Ge", 0.8736, 0.6236, 0.2267], ["Si", 0.1264, 0.3764, 0.2267], ["Si", 0.1264, 0.8764, 0.2267], ["Si", 0.6264, 0.3764, 0.2267], ["Si", 0.6264, 0.8764, 0.2267], ["Si", 0.2486, 0.9986, 0.1821], ["Si", 0.2486, 0.4986, 0.1821], ["Si", 0.7486, 0.9986, 0.1821], ["Si", 0.7486, 0.4986, 0.1821], ["Ge", 0.0014, 0.2514, 0.1821], ["Ge", 0.0014, 0.7514, 0.1821], ["Ge", 0.5014, 0.2514, 0.1821], ["Ge", 0.5014, 0.7514, 0.1821], ["Ge", 0.1264, 0.1236, 0.1366], ["Ge", 0.3736, 0.3764, 0.1366], ["Ge", 0.1264, 0.6236, 0.1366], ["Ge", 0.3736, 0.8764, 0.1366], ["Ge", 0.6264, 0.1236, 0.1366], ["Ge", 0.8736, 0.3764, 0.1366], ["Ge", 0.6264, 0.6236, 0.1366], ["Ge", 0.8736, 0.8764, 0.1366], ["Ge", 0.0005, 0.9971, 0.0869], ["Ge", 0.2469, 0.2517, 0.0905], ["Ge", 0.009, 0.497, 0.0879], ["Ge", 0.2536, 0.7442, 0.0895], ["Ge", 0.5083, 0.9941, 0.0924], ["Ge", 0.7554, 0.2466, 0.0901], ["Ge", 0.5084, 0.5007, 0.0894], ["Ge", 0.7504, 0.7521, 0.0861], ["Ge", 0.3785, 0.1196, 0.0524], ["Ge", 0.3802, 0.6188, 0.042], ["Ge", 0.8646, 0.1182, 0.039], ["Ge", 0.883, 0.6217, 0.0422], ["Si", 0.1442, 0.3805, 0.0403], ["Si", 0.1383, 0.8742, 0.0447], ["Si", 0.6466, 0.3835, 0.0466], ["Si", 0.6281, 0.8894, 0.0406], ["Si", 0.2776, 0.9885, 0.0056], ["Si", 0.3032, 0.4665, 0.9944], ["Si", 0.6941, 0.0442, 0.9904], ["Si", 0.7873, 0.4751, 0.997], ["Ge", 0.9979, 0.261, 0.0003], ["Ge", 0.0138, 0.7513, 0.9978], ["Ge", 0.504, 0.257, 0.0139], ["Ge", 0.4784, 0.7802, 0.9998], ["O", 0.7466, 0.8307, 0.8104], ["O", 0.7416, 0.9984, 0.9438], ["Hf", 0.6877, 0.8858, 0.8704], ["O", 0.4894, 0.9432, 0.7904], ["Hf", 0.5896, 0.0926, 0.6162], ["Hf", 0.7138, 0.2159, 0.8559], ["O", 0.1612, 0.9659, 0.7388], ["O", 0.0271, 0.2019, 0.946], ["O", 0.9813, 0.5995, 0.6486], ["O", 0.9792, 0.7456, 0.5708], ["Hf", 0.1602, 0.6369, 0.6634], ["Hf", 0.1733, 0.5851, 0.8985], ["O", 0.6908, 0.2958, 0.7215], ["Hf", 0.4305, 0.3675, 0.8699], ["Hf", 0.9093, 0.5253, 0.8175], ["O", 0.4892, 0.169, 0.7732], ["Hf", 0.4372, 0.0777, 0.8317], ["O", 0.2186, 0.0819, 0.9735], ["O", 0.7375, 0.7287, 0.9002], ["Hf", 0.1587, 0.621, 0.7706], ["O", 0.6114, 0.6173, 0.7437], ["O", 0.6709, 0.2544, 0.6175], ["Hf", 0.8479, 0.24, 0.7463], ["O", 0.0562, 0.7359, 0.8698], ["O", 0.9299, 0.8533, 0.963], ["O", 0.3992, 0.9809, 0.7098], ["O", 0.1005, 0.5383, 0.8264], ["O", 0.5653, 0.0207, 0.4993], ["O", 0.7132, 0.0069, 0.5753], ["Hf", 0.7424, 0.0198, 0.5137], ["Hf", 0.0683, 0.9766, 0.6847], ["O", 0.2871, 0.4761, 0.8641], ["O", 0.7461, 0.4939, 0.6815], ["O", 0.1043, 0.508, 0.7106], ["O", 0.276, 0.7432, 0.8879], ["O", 0.2648, 0.5389, 0.9523], ["O", 0.5006, 0.4255, 0.7219], ["Hf", 0.4081, 0.3095, 0.5456], ["Hf", 0.6166, 0.349, 0.6655], ["O", 0.9743, 0.6264, 0.7638], ["O", 0.2743, 0.0201, 0.8041], ["O", 0.7232, 0.5478, 0.8237], ["Hf", 0.7837, 0.9189, 0.7014], ["O", 0.7323, 0.2863, 0.7996], ["Hf", 0.3174, 0.8871, 0.7566], ["O", 0.2414, 0.711, 0.7179], ["O", 0.5636, 0.5016, 0.6334], ["O", 0.1249, 0.1815, 0.8539], ["O", 0.5162, 0.7533, 0.9452], ["O", 0.7054, 0.8238, 0.513], ["O", 0.1242, 0.3003, 0.7749], ["O", 0.3279, 0.2509, 0.9061], ["O", 0.9045, 0.9703, 0.4913], ["O", 0.1951, 0.2961, 0.6479], ["O", 0.4889, 0.6939, 0.5718], ["Hf", 0.4094, 0.5815, 0.6112], ["Hf", 0.9172, 0.7343, 0.9086], ["Hf", 0.6037, 0.8226, 0.5722], ["O", 0.7267, 0.0444, 0.8378], ["O", 0.6611, 0.0266, 0.6705], ["O", 0.0324, 0.1484, 0.7178], ["Hf", 0.1115, 0.1087, 0.7831], ["O", 0.7507, 0.3699, 0.8923], ["Hf", 0.5508, 0.0529, 0.7262], ["O", 0.8748, 0.9049, 0.8798], ["O", 0.5008, 0.1881, 0.6762], ["O", 0.8425, 0.4427, 0.7626], ["O", 0.5292, 0.4901, 0.8972], ["O", 0.0863, 0.9779, 0.9057], ["O", 0.3164, 0.5398, 0.6678], ["Hf", 0.9297, 0.3437, 0.9042], ["O", 0.2184, 0.64, 0.6002], ["O", 0.8136, 0.7282, 0.6904], ["Hf", 0.4131, 0.5978, 0.7206], ["O", 0.7261, 0.5434, 0.9581], ["O", 0.6175, 0.618, 0.4808], ["O", 0.8826, 0.3737, 0.4768], ["O", 0.5379, 0.2112, 0.8635], ["O", 0.1982, 0.0447, 0.6509], ["Hf", 0.4292, 0.8288, 0.8971], ["O", 0.5065, 0.399, 0.5032], ["Hf", 0.3166, 0.1717, 0.6544], ["O", 0.759, 0.0676, 0.7457], ["Hf", 0.9165, 0.7652, 0.6299], ["O", 0.9271, 0.9171, 0.7392], ["O", 0.6283, 0.8682, 0.7301], ["O", 0.9393, 0.3485, 0.6995], ["Hf", 0.3873, 0.3241, 0.7629], ["O", 0.9323, 0.1455, 0.7943], ["O", 0.206, 0.7758, 0.7999], ["Hf", 0.9242, 0.0242, 0.9246], ["O", 0.0488, 0.527, 0.5107], ["O", 0.2983, 0.4976, 0.7631], ["O", 0.3568, 0.4433, 0.5775], ["O", 0.095, 0.4149, 0.9032], ["O", 0.082, 0.8034, 0.6602], ["O", 0.4879, 0.6923, 0.6702], ["Hf", 0.913, 0.5308, 0.7074], ["O", 0.5304, 0.9752, 0.8809], ["Hf", 0.5884, 0.7695, 0.7828], ["Hf", 0.6911, 0.5471, 0.8921], ["O", 0.8884, 0.3766, 0.9766], ["O", 0.3081, 0.9849, 0.8831], ["O", 0.2777, 0.2641, 0.5083], ["O", 0.4195, 0.7326, 0.7653], ["O", 0.5999, 0.153, 0.9831], ["O", 0.7211, 0.7464, 0.6152], ["O", 0.7408, 0.1908, 0.4992], ["O", 0.5119, 0.408, 0.8077], ["O", 0.1097, 0.1178, 0.4766], ["Hf", 0.2082, 0.1269, 0.9102], ["O", 0.507, 0.9375, 0.6019], ["O", 0.8648, 0.1715, 0.893], ["O", 0.3852, 0.8707, 0.4755], ["O", 0.3671, 0.8928, 0.9815], ["O", 0.4248, 0.1876, 0.5959], ["O", 0.902, 0.9388, 0.6513], ["Hf", 0.6515, 0.4407, 0.7695], ["O", 0.4032, 0.3626, 0.9873], ["O", 0.5432, 0.7648, 0.8511], ["O", 0.3246, 0.2711, 0.8213], ["O", 0.04, 0.9614, 0.8167], ["O", 0.1995, 0.7439, 0.5049], ["O", 0.0484, 0.659, 0.9507], ["Hf", 0.1629, 0.8765, 0.8538], ["Hf", 0.6577, 0.6456, 0.667], ["Hf", 0.1116, 0.6559, 0.5473], ["O", 0.2875, 0.233, 0.7189], ["Hf", 0.8661, 0.9754, 0.7978], ["O", 0.894, 0.5586, 0.8857], ["Hf", 0.156, 0.3561, 0.8385], ["Hf", 0.1185, 0.3168, 0.7051], ["O", 0.9566, 0.3632, 0.8393]]}, "structure_after_r2scan": {"lattice_angstrom": [[11.229, 0.0, 0.0], [0.0, 11.229, 0.0], [0.0, 0.0, 30.825]], "sites_fractional": [["Ge", 0.0009, 0.0171, 0.4504], ["Ge", 0.2118, 0.2224, 0.4558], ["Ge", 0.9845, 0.4847, 0.4577], ["Ge", 0.2663, 0.7803, 0.4554], ["Ge", 0.4819, 0.9786, 0.4503], ["Ge", 0.7788, 0.2718, 0.4523], ["Ge", 0.5248, 0.499, 0.4582], ["Ge", 0.7017, 0.7402, 0.4614], ["Ge", 0.3652, 0.1246, 0.4109], ["Ge", 0.3686, 0.6143, 0.4165], ["Ge", 0.8728, 0.1287, 0.4036], ["Ge", 0.8667, 0.6328, 0.4174], ["Si", 0.122, 0.3769, 0.411], ["Si", 0.1257, 0.8814, 0.4093], ["Si", 0.6338, 0.3781, 0.4088], ["Si", 0.6183, 0.8711, 0.406], ["Si", 0.2479, 0.0001, 0.3638], ["Si", 0.2481, 0.4974, 0.3665], ["Si", 0.7464, 0.9966, 0.3636], ["Si", 0.7528, 0.5047, 0.3657], ["Ge", 0.0037, 0.2551, 0.3625], ["Ge", 0.9984, 0.7506, 0.3672], ["Ge", 0.5008, 0.2513, 0.3664], ["Ge", 0.4928, 0.7407, 0.3651], ["Ge", 0.1264, 0.1236, 0.3188], ["Ge", 0.3736, 0.3764, 0.3188], ["Ge", 0.1264, 0.6236, 0.3188], ["Ge", 0.3736, 0.8764, 0.3188], ["Ge", 0.6264, 0.1236, 0.3188], ["Ge", 0.8736, 0.3764, 0.3188], ["Ge", 0.6264, 0.6236, 0.3188], ["Ge", 0.8736, 0.8764, 0.3188], ["Ge", 0.0014, 0.9986, 0.2722], ["Ge", 0.2486, 0.2514, 0.2722], ["Ge", 0.0014, 0.4986, 0.2722], ["Ge", 0.2486, 0.7514, 0.2722], ["Ge", 0.5014, 0.9986, 0.2722], ["Ge", 0.7486, 0.2514, 0.2722], ["Ge", 0.5014, 0.4986, 0.2722], ["Ge", 0.7486, 0.7514, 0.2722], ["Ge", 0.3736, 0.1236, 0.2267], ["Ge", 0.3736, 0.6236, 0.2267], ["Ge", 0.8736, 0.1236, 0.2267], ["Ge", 0.8736, 0.6236, 0.2267], ["Si", 0.1264, 0.3764, 0.2267], ["Si", 0.1264, 0.8764, 0.2267], ["Si", 0.6264, 0.3764, 0.2267], ["Si", 0.6264, 0.8764, 0.2267], ["Si", 0.2486, 0.9986, 0.1821], ["Si", 0.2486, 0.4986, 0.1821], ["Si", 0.7486, 0.9986, 0.1821], ["Si", 0.7486, 0.4986, 0.1821], ["Ge", 0.0014, 0.2514, 0.1821], ["Ge", 0.0014, 0.7514, 0.1821], ["Ge", 0.5014, 0.2514, 0.1821], ["Ge", 0.5014, 0.7514, 0.1821], ["Ge", 0.1264, 0.1236, 0.1366], ["Ge", 0.3736, 0.3764, 0.1366], ["Ge", 0.1264, 0.6236, 0.1366], ["Ge", 0.3736, 0.8764, 0.1366], ["Ge", 0.6264, 0.1236, 0.1366], ["Ge", 0.8736, 0.3764, 0.1366], ["Ge", 0.6264, 0.6236, 0.1366], ["Ge", 0.8736, 0.8764, 0.1366], ["Ge", 0.9974, 0.997, 0.0867], ["Ge", 0.2444, 0.2523, 0.0905], ["Ge", 0.0066, 0.4984, 0.0879], ["Ge", 0.2512, 0.7446, 0.0893], ["Ge", 0.5038, 0.9971, 0.0923], ["Ge", 0.7525, 0.2477, 0.0898], ["Ge", 0.5059, 0.5025, 0.0892], ["Ge", 0.7481, 0.7533, 0.0866], ["Ge", 0.3716, 0.1191, 0.0508], ["Ge", 0.3757, 0.6187, 0.0407], ["Ge", 0.8593, 0.1166, 0.0373], ["Ge", 0.8768, 0.6214, 0.042], ["Si", 0.1385, 0.3791, 0.0392], ["Si", 0.1323, 0.872, 0.0439], ["Si", 0.6406, 0.3828, 0.046], ["Si", 0.6211, 0.8883, 0.0405], ["Si", 0.2695, 0.9864, 0.0043], ["Si", 0.2952, 0.4658, 0.9935], ["Si", 0.6842, 0.0425, 0.9908], ["Si", 0.7795, 0.4757, 0.9968], ["Ge", 0.99, 0.2607, 0.9996], ["Ge", 0.0041, 0.7511, 0.9969], ["Ge", 0.4971, 0.2576, 0.0131], ["Ge", 0.4727, 0.7808, 0.9983], ["O", 0.724, 0.8316, 0.8096], ["O", 0.7247, 0.9927, 0.9438], ["Hf", 0.6666, 0.8843, 0.8703], ["O", 0.4693, 0.9433, 0.7894], ["Hf", 0.5711, 0.093, 0.615], ["Hf", 0.6941, 0.2146, 0.8561], ["O", 0.1397, 0.9626, 0.7374], ["O", 0.0152, 0.2011, 0.945], ["O", 0.9593, 0.5988, 0.648], ["O", 0.9618, 0.7481, 0.5699], ["Hf", 0.1387, 0.6354, 0.6623], ["Hf", 0.1566, 0.5826, 0.898], ["O", 0.6692, 0.2961, 0.7206], ["Hf", 0.4116, 0.3664, 0.8693], ["Hf", 0.89, 0.5229, 0.8172], ["O", 0.4669, 0.1687, 0.7717], ["Hf", 0.4163, 0.077, 0.8306], ["O", 0.2065, 0.0773, 0.9722], ["O", 0.72, 0.7257, 0.8981], ["Hf", 0.1376, 0.6194, 0.7698], ["O", 0.5899, 0.617, 0.7432], ["O", 0.6473, 0.2574, 0.616], ["Hf", 0.8242, 0.2405, 0.7464], ["O", 0.0345, 0.734, 0.8686], ["O", 0.9152, 0.8508, 0.963], ["O", 0.3783, 0.9798, 0.7086], ["O", 0.081, 0.5359, 0.8255], ["O", 0.563, 0.0304, 0.4949], ["O", 0.6973, 0.0103, 0.5744], ["Hf", 0.736, 0.0215, 0.5132], ["Hf", 0.0467, 0.976, 0.6834], ["O", 0.2688, 0.4751, 0.8625], ["O", 0.7245, 0.4939, 0.6803], ["O", 0.0829, 0.5055, 0.7093], ["O", 0.2565, 0.743, 0.8876], ["O", 0.2516, 0.5347, 0.9512], ["O", 0.4787, 0.4245, 0.721], ["Hf", 0.3979, 0.3127, 0.5441], ["Hf", 0.5942, 0.3502, 0.6646], ["O", 0.9534, 0.6234, 0.763], ["O", 0.2541, 0.0206, 0.8021], ["O", 0.7025, 0.5437, 0.8239], ["Hf", 0.7623, 0.9182, 0.7009], ["O", 0.7107, 0.2842, 0.7996], ["Hf", 0.296, 0.8875, 0.7555], ["O", 0.2194, 0.7082, 0.7169], ["O", 0.5412, 0.5024, 0.6328], ["O", 0.1054, 0.1793, 0.8525], ["O", 0.5065, 0.7532, 0.9434], ["O", 0.6923, 0.8264, 0.5113], ["O", 0.1061, 0.2982, 0.7739], ["O", 0.3052, 0.2508, 0.9045], ["O", 0.8963, 0.969, 0.4892], ["O", 0.1731, 0.2934, 0.6465], ["O", 0.4719, 0.6955, 0.5704], ["Hf", 0.3887, 0.5845, 0.6098], ["Hf", 0.8985, 0.732, 0.9085], ["Hf", 0.5871, 0.8232, 0.5701], ["O", 0.7075, 0.0436, 0.8381], ["O", 0.6407, 0.0255, 0.6693], ["O", 0.0139, 0.1468, 0.7162], ["Hf", 0.0908, 0.1062, 0.7818], ["O", 0.7333, 0.3676, 0.8924], ["Hf", 0.5301, 0.0526, 0.725], ["O", 0.8547, 0.9028, 0.8798], ["O", 0.4801, 0.1867, 0.6748], ["O", 0.8206, 0.4413, 0.7622], ["O", 0.5123, 0.4854, 0.8975], ["O", 0.0666, 0.9759, 0.9047], ["O", 0.2957, 0.5395, 0.6662], ["Hf", 0.912, 0.3416, 0.9038], ["O", 0.2007, 0.6439, 0.599], ["O", 0.7922, 0.7287, 0.6895], ["Hf", 0.391, 0.597, 0.7195], ["O", 0.7183, 0.5433, 0.9575], ["O", 0.6122, 0.6189, 0.479], ["O", 0.8823, 0.3743, 0.4746], ["O", 0.518, 0.2106, 0.862], ["O", 0.1766, 0.0429, 0.6494], ["Hf", 0.4082, 0.8314, 0.8981], ["O", 0.4994, 0.3995, 0.5017], ["Hf", 0.2953, 0.1701, 0.6527], ["O", 0.7345, 0.0671, 0.7453], ["Hf", 0.8963, 0.7643, 0.6289], ["O", 0.9051, 0.9187, 0.7388], ["O", 0.6065, 0.8661, 0.7288], ["O", 0.9166, 0.3465, 0.6993], ["Hf", 0.3653, 0.3229, 0.762], ["O", 0.9117, 0.1431, 0.7929], ["O", 0.1859, 0.7745, 0.7991], ["Hf", 0.9056, 0.0216, 0.9247], ["O", 0.0445, 0.5365, 0.5074], ["O", 0.2768, 0.4966, 0.7619], ["O", 0.3418, 0.4478, 0.5742], ["O", 0.0765, 0.4144, 0.9018], ["O", 0.0616, 0.8022, 0.6592], ["O", 0.4661, 0.6923, 0.6691], ["Hf", 0.8914, 0.5282, 0.7067], ["O", 0.51, 0.9757, 0.8806], ["Hf", 0.5658, 0.7703, 0.7822], ["Hf", 0.6733, 0.5449, 0.8921], ["O", 0.8795, 0.3774, 0.9761], ["O", 0.2878, 0.9847, 0.8811], ["O", 0.2713, 0.2683, 0.5057], ["O", 0.3985, 0.7335, 0.7634], ["O", 0.5909, 0.1513, 0.9823], ["O", 0.7008, 0.745, 0.6138], ["O", 0.7434, 0.1917, 0.4989], ["O", 0.4899, 0.4073, 0.8069], ["O", 0.1024, 0.1204, 0.4746], ["Hf", 0.1869, 0.1258, 0.9097], ["O", 0.4891, 0.9397, 0.5986], ["O", 0.8462, 0.1691, 0.8935], ["O", 0.3858, 0.8702, 0.4742], ["O", 0.3586, 0.8921, 0.9789], ["O", 0.4053, 0.189, 0.5944], ["O", 0.8808, 0.9377, 0.6506], ["Hf", 0.6297, 0.4405, 0.7694], ["O", 0.3962, 0.3628, 0.9857], ["O", 0.5199, 0.7671, 0.8506], ["O", 0.3051, 0.2697, 0.8204], ["O", 0.0201, 0.9593, 0.816], ["O", 0.1901, 0.7546, 0.5046], ["O", 0.0337, 0.6571, 0.9499], ["Hf", 0.1422, 0.8735, 0.8531], ["Hf", 0.6362, 0.6463, 0.6666], ["Hf", 0.0981, 0.665, 0.5455], ["O", 0.2672, 0.233, 0.7171], ["Hf", 0.8459, 0.9741, 0.7978], ["O", 0.8758, 0.556, 0.885], ["Hf", 0.1374, 0.3535, 0.8378], ["Hf", 0.0971, 0.3142, 0.704], ["O", 0.9362, 0.3605, 0.8385]]}, "definitions": "The barrier for holes is the channel's valence edge less the insulator's, and that for electrons is the insulator's conduction edge less the channel's. By our own rule, the glass's valence edge passes over one filled level for every 20 anions, which in oxides usually puts it 0.2 to 0.7 eV under the highest, and with nitrogen can put it further. Its conduction edge passes over up to as many empty levels that are spread over fewer than ten atoms.", "run_times": ["r²SCAN and HSE06 on the channel's crystal in our DFT code (8 atoms): 227 s on 16 vCPUs (AMD EPYC).", "melt, quench and vibrations of the glass with PET-MAD, 6 runs (99 atoms): 858 to 1,550 s each on 4 vCPUs (AMD EPYC, Intel Xeon).", "r²SCAN relaxation of the glass in our DFT code, 6 runs (99 atoms): 121 to 575 s each on 16 vCPUs (AMD EPYC, Intel Xeon).", "levels of the glass in our DFT code, once with HSE06 and twice with dielectric-dependent PBE0, 6 runs (99 atoms): 457 to 883 s each on 16 vCPUs (AMD EPYC, Intel Xeon).", "melt and quench of the insulator on the channel with PET-MAD, 10 runs (221 atoms): 556 to 1,309 s each on 16 vCPUs (AMD EPYC, Intel Xeon).", "r²SCAN relaxation of the stack in our DFT code, 10 runs (221 atoms): 280 to 416 s each on 16 vCPUs (AMD EPYC, Intel Xeon)."]}